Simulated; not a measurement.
{"formula": "USnF6", "space_group": "P2/c", "property": "effective masses", "method": {"name": "r²SCAN+rVV10 without spin–orbit coupling or phonons, as the bare bands' conductivity masses, averaged over each edge's carriers at 300 K", "program": "The DFT code and BoltzTraP2 26.3.1"}, "notes": ["A carrier's mass is the harmonic mean over directions.", "The distance to the next band is the least at one k-point, among the states within 0.1 eV of the edge.", "A density-of-states mass is that of one band with both spins which would hold as many carriers.", "The moments are held in their order, which a real crystal may have lost at 300 K. Another order, even of nearly the same energy, can halve or double a heavy mass.", "Values are capped at 50 mₑ. A heavier mass is only rough, and the interpolation's noise can make it far too light.", "In reality an actinide's 5f bands are much changed by spin–orbit coupling and by correlation, which are left out, so the figures for any edge that is made of them are only a rough guide.", "Coordinates of k are in the reciprocal axes of the conventional cell.", "The remaining notes are on the crystal's structure and ground state.", "A partly filled 5f shell has several states in r²SCAN, and a calculation can end in one that is up to 0.1 eV per atom above the lowest, with another gap and another ranking of the magnetic orders. In our tests against measurement, r²SCAN bound uranium's fluorides and chlorides too strongly, by 0.06 to 0.24 eV per atom, and most at its highest valences.", "The ground state's moments on uranium are the spins alone, without the orbital moments that spin–orbit coupling brings. The real moments on uranium, and their order, may be quite different, or they may vanish.", "r²SCAN puts the filled 5f levels of uranium too high and the empty ones too low, so the real gap may be much wider than r²SCAN's, as it was by 1.5 to 2 eV in our tests of three dioxides.", "With spin–orbit coupling a gap in r²SCAN+rVV10 is usually too narrow, so it needn't be nearer the real one than the gap without.", "r²SCAN+rVV10 can choose the wrong magnetic order, or give one to a crystal that really has none."], "caution": "Some of these results are doubtful; see the notes after them.", "values": {"electron_mass_mₑ": 32, "electron_masses_by_direction_mₑ": {"at 3° from [101]": 13, "along b": "over 50", "at 11° from [10−1]": "over 50"}, "electron_mass_within_layers_mₑ": 24, "electron_density_of_states_mass_mₑ": 20, "effective_density_of_conduction_states_at_300_K_per_cm3": 2.3e+21, "conduction_bottom_at": "zone-boundary point k = (0.5, 0.5, −0.5)", "distance_to_the_next_conduction_band_of_its_spin_eV": 0.0, "distance_to_the_conduction_bottom_of_the_other_spin_eV": 0.93, "hole_mass_mₑ": 18, "hole_masses_by_direction_mₑ": {"at 5° from c": 8.1, "at 5° from the normal to the bc plane": 25, "along b": "over 50"}, "hole_mass_within_layers_mₑ": 12, "hole_density_of_states_mass_mₑ": 9.7, "effective_density_of_valence_states_at_300_K_per_cm3": 7.6e+20, "valence_top_at": "zone-boundary point k = (0.5, 0, 0)", "distance_to_the_next_valence_band_of_its_spin_eV": 0.0, "distance_to_the_valence_top_of_the_other_spin_eV": 1.63}, "structure": {"cell": {"a": 6.886, "b": 5.235, "c": 7.769, "beta": 120.05}, "sites": [["U", "2e", 0, 0.0272, 0.25], ["Sn", "2f", 0.5, 0.5257, 0.25], ["F", "4g", 0.1112, 0.2094, 0.0307], ["F", "4g", 0.2517, 0.3201, 0.4274], ["F", "4g", 0.3184, 0.1817, 0.8058]], "relaxed_in": "r²SCAN+rVV10", "starting_structure": "a guess, made by putting other elements into another crystal's structure, and relaxing or resizing it with learned potentials"}, "ground_state": {"method": "r²SCAN+rVV10", "program": "dft", "energy_above_hull_meV_per_atom": 0, "magnetic_order": "ferromagnetic", "kind_of_order_is_decided_in_this_method": false}, "notes_on_the_results": {"notes": ["Electrons, whose edge lies at the zone-boundary point k = (0.5, 0.5, −0.5): 13.1 mₑ at 3° from [101], 97 along b and 130 at 11° from [10−1], with a harmonic mean of 31.8. Within the layers the mass runs from 13.1 mₑ at 3° from [101] to 130 at 11° from [10−1], with a harmonic mean of 23.8, or 20.7 with the heavier counted as 50. Their density-of-states mass, that of one band with both spins which would hold as many carriers as all their valleys do, is 20.3 mₑ. Two bands of one spin meet at the edge, to within 5 meV. The other spin's edge lies about 0.93 eV higher.", "Holes, whose edge lies at the zone-boundary point k = (0.5, 0, 0): 8.12 mₑ at 5° from c, 24.7 at 5° from the normal to the bc plane and 410 along b, with a harmonic mean of 18.0. Within the layers the mass runs from 8.12 mₑ at 5° from c to 24.7 at 5° from the normal to the bc plane, with a harmonic mean of 12.2. Their density-of-states mass, that of one band with both spins which would hold as many carriers as all their valleys do, is 9.68 mₑ. At the edge's own wavevector, the next band of its spin lies 0.16 eV lower. Among the states within 0.1 eV of the edge, that vertical distance falls to zero. The other spin's edge lies about 1.63 eV lower.", "HSE06 puts the conduction bottom at zone-boundary point k = (0, 0.5, 0), so the electrons' masses may differ from these.", "The gap of these bands, 0.93 eV, is well under HSE06's, 3.32, so their edges may be other states than the real ones, or have other shapes.", "The remaining notes are on the crystal's structure and ground state.", "The magnetic order is undecided, since the lowest states are too close to rank with confidence.", "The gap depends on the order: in r²SCAN+rVV10 and on the same k-points, another state, with opposed spins and no net moment, has a gap that is 0.05 eV wider."], "on_the_method": {"known_error": "We have no test on magnets or on bands as narrow as its electrons' and holes', whose masses depend strongly on the functional, and whose real carriers often hop as small polarons."}}, "run_times": {"this_property": ["r²SCAN+rVV10 single point with band energies, 5 runs (16 atoms, 192 k-points, spin-polarised): from 29 s (bands at 70 k-points) to 2.0 min (bands at 320 k-points) on 16 vCPUs (Intel Xeon), summing to 5.2 min.", "BoltzTraP2, band interpolation and Boltzmann transport (16 atoms, 10 bands, 329 irreducible k-points): 10 s on 4 vCPUs (Intel Xeon).", "Together these used 84 vCPU-minutes."]}}